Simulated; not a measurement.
{"formula": "Bi2OS2", "space_group": "P4/nmm", "property": "lattice thermal conductivity", "of": {"temperature_K": 300}, "method": {"name": "the phonons' Boltzmann equation with three-phonon, four-phonon and isotope scattering, and wave-like tunnelling between branches, on forces from r²SCAN+rVV10", "program": "The DFT code, phono3py 4.13 and FourPhonon 1.3, with our own scripts for the force constants", "known_error": "In our test of r²SCAN+rVV10 near 300 K on 14 crystals of layers or chains, and none of molecules, it was typically a factor of 1.4 from the measured value, and mostly too high."}, "notes": ["The crystal is taken as perfectly ordered, and any mixing of its elements on one kind of site, as in a solid solution, would usually lower the conductivity, and greatly if their masses differ widely.", "The conductivity is a mean over directions, for the perfect lattice as it is at 0 K, whether or not that survives to this temperature.", "The force constants were fitted to the forces in 82 randomly displaced supercells, with Born charges found by perturbation theory with r²SCAN.", "Across weak bonds the value is the least sure: in three layered crystals, other random supercells moved it by 11 to 24%, and the ratio of the best direction to the worst by up to 37%.", "The strongest bonds set the cubic forces' share, which says little of a loosely held atom.", "The carriers' medians are weighted by the heat that each mode carries, and that of the free path needn't be the product of the other two. These medians follow whichever modes still carry the heat, so more scattering can raise them.", "The carriers' speed along a direction is only its part that way, and the figures that name no direction are of the mean.", "Branches are counted from the lowest at each wavevector.", "The phonons' mesh has 1,125 wavevectors, and a listed mode's share of the heat is that of all its equivalent wavevectors together. The modes nearest Γ also stand for the longer waves that the mesh misses, so their shares, and those of the lowest frequencies, depend on the mesh.", "Tunnelling between branches is in the conductivity, and is left out of the shares of the heat and of the medians. Tunnelling isn't calculated again for any figure in grains, with one isotope or without four-phonon scattering.", "The grains' walls are taken to scatter every phonon.", "Wavevectors q are in the reciprocal axes of the conventional cell.", "The vibrations are calculated without spin–orbit coupling, which can shift them with such heavy atoms.", "The remaining notes are on the crystal's structure and ground state.", "The ground state's two gaps alone don't show whether spin–orbit coupling has inverted the bands.", "Without spin–orbit coupling, the gap in r²SCAN+rVV10 of a compound of Pb, Bi or Po can be far wider than the real one, as it is in PbTe and Bi₂Te₃.", "With spin–orbit coupling a gap in r²SCAN+rVV10 is usually too narrow, unless the bands are inverted, so it needn't be nearer the real one than the gap without."], "caution": "Some of these results are doubtful; see the notes after them.", "structure": {"origin_choice": 2, "cell": {"a": 3.948, "c": 13.913}, "sites": [["Bi", "2c", 0.25, 0.25, 0.0898], ["Bi", "2c", 0.25, 0.25, 0.6331], ["O", "2a", 0.75, 0.25, 0], ["S", "2c", 0.25, 0.25, 0.3924], ["S", "2c", 0.25, 0.25, 0.8129]], "relaxed_in": "r²SCAN+rVV10", "starting_structure": "a calculated one from the Materials Project"}, "values": {"conductivity_W_per_m_K": 2.9, "conductivity_by_axis_W_per_m_K": {"a": 3.9, "b": 3.9, "c": 0.95}, "isotopically_pure_conductivity_W_per_m_K": 2.9, "conductivity_in_100_nm_grains_W_per_m_K": 2.4, "lattice_thermal_diffusivity_mm2_per_s": 1.6, "isochoric_heat_capacity_MJ_per_m3_K": 1.76, "heat_carriers": {"median_free_path_nm": 9.2, "median_speed_km_per_s": 2.0, "median_lifetime_ps": 4.4, "percent_of_heat_capacity_that_carries_half_the_heat": 4.5}, "heat_carriers_along_the_best_direction": {"median_speed_km_per_s": 1.8, "median_lifetime_ps": 3.8, "percent_of_heat_capacity_that_carries_half_the_heat": 3.4}, "heat_carriers_along_the_worst_direction": {"median_speed_km_per_s": 1.5, "median_lifetime_ps": 41, "percent_of_heat_capacity_that_carries_half_the_heat": 0.08}, "frequency_below_which_heat_is_carried_cm-1": {"50%": 51, "90%": 215}, "percent_of_heat_by_frequency_cm-1": {"0 to 50": 49, "50 to 100": 22, "100 to 150": 8, "150 to 200": 10, "200 to 250": 5, "250 to 300": 2, "over 300": 4}, "percent_of_heat_by_branch": {"1": 19, "2": 12, "3": 10, "4": 4, "5": 6, "6": 4, "7 to 30": 45}, "modes_that_carry_the_most_heat": [{"branch": 1, "at": "q = (1/15, 0, 0)", "equivalent_wavevectors": 4, "frequency_cm-1": 6, "speed_km_per_s": 1.8, "lifetime_ps": 150, "percent_of_heat": 2.7}, {"branch": 1, "at": "q = (1/15, 0, 1/5)", "equivalent_wavevectors": 8, "frequency_cm-1": 12, "speed_km_per_s": 2.1, "lifetime_ps": 51, "percent_of_heat": 1.9}, {"branch": 3, "at": "q = (1/15, 0, 1/5)", "equivalent_wavevectors": 8, "frequency_cm-1": 26, "speed_km_per_s": 3.2, "lifetime_ps": 20, "percent_of_heat": 1.7}, {"branch": 3, "at": "q = (0, 0, 1/5)", "equivalent_wavevectors": 2, "frequency_cm-1": 15, "speed_km_per_s": 3.0, "lifetime_ps": 90, "percent_of_heat": 1.7}, {"branch": 2, "at": "q = (1/15, 1/15, 1/5)", "equivalent_wavevectors": 8, "frequency_cm-1": 16, "speed_km_per_s": 2.2, "lifetime_ps": 42, "percent_of_heat": 1.4}, {"branch": 3, "at": "q = (1/15, 0, 0)", "equivalent_wavevectors": 4, "frequency_cm-1": 24, "speed_km_per_s": 4.0, "lifetime_ps": 17, "percent_of_heat": 1.4}, {"branch": 1, "at": "q = (1/15, 1/15, 0)", "equivalent_wavevectors": 4, "frequency_cm-1": 11, "speed_km_per_s": 1.9, "lifetime_ps": 63, "percent_of_heat": 1.0}, {"branch": 1, "at": "q = (2/15, 1/15, 1/5)", "equivalent_wavevectors": 16, "frequency_cm-1": 22, "speed_km_per_s": 1.8, "lifetime_ps": 22, "percent_of_heat": 0.9}], "heat_capacity_weighted_anharmonic_linewidth_percent_of_frequency": 5.0, "cubic_forces_at_classical_thermal_displacements_percent_of_harmonic": 18, "four_phonon_percent_of_heat_carrying_phonons_scattering": 10, "tunnelling_percent_of_conductivity": 9}, "ground_state": {"method": "r²SCAN+rVV10", "program": "dft", "energy_above_hull_meV_per_atom": 0, "magnetic_order": "none"}, "notes_on_the_results": {"notes": ["The conductivity would be 12% higher without four-phonon scattering, and 6% lower in the relaxation-time approximation.", "Our own correction for the longest sound waves, which phono3py's mesh samples poorly, gives 6% of the conductivity.", "At 300 K its phonons are strongly damped. Heat then also shifts their frequencies, which is left out, and can change the value by a third or more.", "A separate calculation of its harmonic spectrum, by frozen waves, found no imaginary mode at its own wavevectors."]}, "run_times": {"this_property": ["Drawing of randomly displaced supercells: 1 s on 4 vCPUs (AMD EPYC).", "r²SCAN+rVV10 single point, 86 runs: from 11 s (30 atoms, 12 k-points) to 1.9 min (50 atoms, 24 k-points) on 16 vCPUs, summing to 56 min.", "r²SCAN DFPT permittivity and Born charges with their ground state (10 atoms, 128 k-points, 672-point k-mesh for the field's response in a reduced basis): 7.5 min on 16 vCPUs (AMD EPYC).", "phono3py and FourPhonon, phonon Boltzmann transport with three-phonon scattering and randomly sampled four-phonon processes, after a fit of force constants to given forces (10 atoms, 1,125 three-phonon q-points): 5.3 min on 16 vCPUs (AMD EPYC).", "Together these used 18 vCPU-hours."]}}